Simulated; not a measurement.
{"formula": "TaI2Cl3", "space_group": "P-1", "property": "relaxed structure and formation energy", "method": {"name": "r²SCAN+rVV10", "program": "dft", "known_error": "On crystals of molecules or chains in our tests, it missed measured formation enthalpies by 0.07 eV per atom and volumes by 3% on average. Its competing phases and elements may have used any of our builds. Put on one zero, their energies agreed within 0.13 meV per atom in nine of ten, but about one magnetic run in fifty ended in another state."}, "notes": ["The values with spin–orbit coupling rest on a further run, with no atom moved. All the others leave it out.", "The hull is built from a list of measured and predicted phases of these elements, in the same method. Most of those were relaxed by a learned potential and then loosely by DFT, which in a few left the potential's cell as it was.", "In our tests the cohesive energies of 22 transition metals missed by 0.4 eV per atom on average, and a compound carries its elements' errors in proportion.", "The cohesive energy is relative to free atoms, and not to free molecules.", "A label such as I1 counts that element's sites, in the structure's order.", "The formation energy is relative to bcc Ta, solid I₂ and Cl₂ molecules.", "Our list of phases has no other structure of this formula, so none was compared.", "With spin–orbit coupling a gap in r²SCAN+rVV10 is usually too narrow, so it needn't be nearer the real one than the gap without."], "caution": "Some of these results are doubtful; see the notes after them.", "values": {"formation_energy_eV_per_atom": -1.189, "energy_above_hull_meV_per_atom": 15, "cohesive_energy_eV_per_atom": 3.72, "band_gap_eV": 1.85, "gap_is_direct": false, "least_direct_gap_eV": 1.91, "density_g_per_cm3": 4.64, "volume_Å3_per_atom": 32.3, "magnetic_order": "none", "formation_energy_with_spin_orbit_eV_per_atom": -1.184, "band_gap_with_spin_orbit_eV": 1.62, "least_direct_gap_with_spin_orbit_eV": 1.68, "dimensions_of_bonding": 0, "is_polar": false, "nearest_neighbours_Å": {"Ta–Cl": 2.28, "Ta–I": 2.64}, "neighbours": {"Ta": "3 Cl (1 at 2.28, 1 at 2.31 and 1 at 2.32 Å) and 3 I (1 at 2.64, 1 at 2.91 and 1 at 2.94 Å) [TaCl₃I₃ octahedron, uneven bonds, angles 81 to 102°]", "I1": "2 Ta at 2.91 and 2.94 Å (99° apart)", "I2": "1 Ta at 2.64 Å", "Cl1": "1 Ta at 2.28 Å", "Cl2": "1 Ta at 2.31 Å", "Cl3": "1 Ta at 2.32 Å"}, "lowest_mixture_of_other_formulas": [{"formula": "TaCl5", "space_group": "C2/m", "share_of_atoms": 0.6, "formation_energy_eV_per_atom": -1.654, "structure_is_from": "the Materials Project"}, {"formula": "TaI5", "space_group": "Pnma", "share_of_atoms": 0.4, "formation_energy_eV_per_atom": -0.528, "structure_is_from": "the Materials Project"}], "energy_above_that_mixture_meV_per_atom": 15}, "structure": {"cell": {"a": 6.223, "b": 6.971, "c": 10.429, "alpha": 109.41, "beta": 91.84, "gamma": 112.48}, "sites": [["Ta", "2i", 0.1092, 0.2384, 0.2195], ["I", "2i", 0.2911, 0.1741, 0.9622], ["I", "2i", 0.4962, 0.6072, 0.3456], ["Cl", "2i", 0.0983, 0.783, 0.6057], ["Cl", "2i", 0.0779, 0.5803, 0.8567], ["Cl", "2i", 0.2706, 0.0045, 0.2522]], "relaxed_in": "r²SCAN+rVV10", "before_relaxation": {"source": "a calculated one from the Open Quantum Materials Database", "space_group": "P-1", "cell": {"a": 6.822, "b": 7.388, "c": 10.28, "alpha": 108.46, "beta": 91.82, "gamma": 112.43}, "sites": [["Ta", "2i", 0.1013, 0.2201, 0.2247], ["I", "2i", 0.244, 0.1826, 0.9538], ["I", "2i", 0.443, 0.5819, 0.3337], ["Cl", "2i", 0.063, 0.815, 0.5883], ["Cl", "2i", 0.1103, 0.6316, 0.8425], ["Cl", "2i", 0.287, 0.0217, 0.2472]]}}, "notes_on_the_results": {"notes": ["DFT reaches this structure both by itself and after a learned potential has taken the relaxation's first steps. No distortion of lower symmetry was looked for, except any that an order of spins or orbitals brings, so the crystal may be unstable against one.", "The crystal's relaxation moved far from the starting structure.", "Through its 3 I and 3 Cl, Ta shares an edge with 1 Ta.", "The strongest bonds, judged by their lengths, form separate Ta₂I₄Cl₆ groups, and the shortest contact between those is Cl–Cl at 3.50 Å.", "No moments survive from a start with parallel spins.", "The band gap is indirect, from a point near k = (0.14, −0.06, 0.08) to a point near k = (0.23, 0.33, −0.46). The least direct gap lies at a point near k = (0.11, 0, 0). Here k is in the reciprocal axes of the conventional cell.", "In our tests on crystals of molecules, so narrow a gap in r²SCAN+rVV10 was typically 25 to 40% narrower than HSE06's."]}, "run_times": {"relaxation_and_ground_state": ["The learned potential PET-MAD, first guess at the structure, which DFT may not use (12 atoms): 11 s on 4 vCPUs (Intel Xeon).", "r²SCAN+rVV10 single point, 2 runs (12 atoms, 24 k-points, spin-polarised): 6 to 15 s each on 16 vCPUs (Intel Xeon).", "r²SCAN+rVV10 single point (12 atoms, 18 k-points): 11 s on 4 vCPUs (Intel Xeon).", "r²SCAN+rVV10 relaxation, 4 runs (12 atoms): from 8 s (18 k-points, 2 steps) to 25 s (24 k-points, 11 steps) on 16 vCPUs (Intel Xeon), summing to 72 s.", "r²SCAN+rVV10 single point with band energies, 2 runs (12 atoms, 24 k-points): 13 s (bands at 38 k-points) and 20 s (bands at 77 k-points) on 16 vCPUs (Intel Xeon).", "r²SCAN+rVV10 single point with band energies (12 atoms, 24 k-points, bands at 15 k-points): 19 s on 4 vCPUs (Intel Xeon).", "r²SCAN+rVV10+SOC single point with band energies, 2 runs (12 atoms, 18 k-points): 13 s (with a search for the band edges over many further k-points) and 21 s (bands at 15 k-points) on 16 vCPUs (Intel Xeon).", "Together these used 45 vCPU-minutes."]}}